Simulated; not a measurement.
{"series": "The resistance of the (41-52) twin boundary in hcp conductors", "what_changes": "the conductor, and with it any crystal structure and the boundary's lowest form, such as which element lies on its plane", "about": "These values are gathered from the members' own records, and the series may have further members that aren't given here. A pair of members is compared in the methods that have both. The methods disagree on it if two put it in opposite orders, each by more than any stated margin, and it's otherwise too close to tell if one is within that margin. Signs are counted likewise. A percentage is null where the mean size is within the margin. Agreement between methods doesn't show that they're right.", "quantities": [{"quantity": "the specific resistance at 300 K, in fΩ m²", "methods_and_checks": [{"for": ["Co (hcp)"], "about": "The resistance leaves out the perfect crystals' ballistic one. In a magnet each spin's resistance is found alone, and the two are combined in parallel. This method missed its lab check. As a share of what measured polycrystals show for each boundary crossed, which is itself uncertain by up to twofold, the median resistance of clean coincidence boundaries was about 90% in Al, 20% in Cu and 20% in Ni. Against less certain measurements it was about 50% in Au and 80% in Mo. Aluminium's coherent twin resisted 9 times as much as in its one measurement, in each of two programs. Earlier studies by this method missed too, as real boundaries in bulk metals resisted more than the calculated ones."}, {"for": ["Ru (hcp)"], "about": "Landauer transmission from plane-wave DFT, in r²SCAN, PBEsol and LAK (the meta-GGA of Lebeda, Aschebrock and Kümmel), across one flat, ordered boundary that r²SCAN relaxed from potentials' proposals. The resistance leaves out the perfect crystals' ballistic one. This method missed its lab check. As a share of what measured polycrystals show for each boundary crossed, which is itself uncertain by up to twofold, the median resistance of clean coincidence boundaries was about 90% in Al, 20% in Cu and 20% in Ni. Against less certain measurements it was about 50% in Au and 80% in Mo. Aluminium's coherent twin resisted 9 times as much as in its one measurement, in each of two programs. Earlier studies by this method missed too, as real boundaries in bulk metals resisted more than the calculated ones."}], "members": [{"member": "Co (hcp)"}, {"member": "Ru (hcp)", "r²SCAN": 0.707, "PBEsol": 0.708, "LAK": 0.714}]}]}